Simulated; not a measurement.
{"formula": "SrSnO3", "space_group": "R-3", "property": "refractive index and optical absorption", "method": {"name": "r²SCAN by independent particles, moved to HSE06's gap, without excitons, local fields, phonons or spin–orbit coupling", "program": "dft", "known_error": "In our tests on 54 crystals with direct gaps over 1.2 eV, it missed the refractive index measured below the gap by 3% on average, while Abbe numbers were about a quarter too high, and absorption near the edge was often only half the measured."}, "notes": ["Coordinates of k are in the reciprocal axes of the conventional cell.", "The remaining notes are on the crystal's structure and ground state.", "The gap in r²SCAN is typically 20 to 30% too narrow, by our tests."], "values": {"refractive_index_at_long_wavelengths": 1.84, "electronic_permittivity": 3.4, "refractive_index_at_589_nm": 1.87, "refractive_index_at_589_nm_by_polarisation": {"across c": 1.88, "along c": 1.85}, "birefringence_at_long_wavelengths": 0.031, "birefringence_at_589_nm": 0.034, "abbe_number": 40, "onset_of_direct_absorption_at_1_per_μm_eV": 4.9, "onset_above_band_gap_eV": 0.38, "onset_of_direct_absorption_at_10_per_μm_eV": 5.39, "direct_absorption_at_589_nm_per_μm": 0, "efficiency_of_an_ideal_solar_cell_0.5_μm_thick_by_direct_absorption_percent": 0.0}, "structure": {"cell": {"a": 5.609, "c": 16.193}, "sites": [["Sr", "6c", 0, 0, 0.1337], ["Sn", "6c", 0, 0, 0.3421], ["O", "18f", 0.0144, 0.402, 0.9272]], "relaxed_in": "r²SCAN", "starting_structure": "a calculated one from the Open Quantum Materials Database"}, "ground_state": {"method": "r²SCAN", "program": "dft", "energy_above_hull_meV_per_atom": 64, "magnetic_order": "none"}, "notes_on_the_results": {"notes": ["Every transition is moved up by 0.96 eV, which makes the least direct gap 4.86 eV, as in HSE06. The band gap in HSE06 is 4.51 eV, and without phonons nothing is absorbed between the two.", "The transition across r²SCAN's least direct gap, at a point near k = (0.03, 0.01, 0.07), is weak: its Kane energy 2|p|²/m is 0.39 eV, as a mean over polarisations (0.56 across c and 0.05 along c). The first transition at that point whose mean Kane energy is 1 eV or more lies 0.09 eV higher.", "Some polarisation reaches 1 per μm at 4.88 eV, and at 5.00 eV all of them do, a spread of 0.12 eV. By axis, it is first reached at 4.88 eV across c and 5.00 eV along c.", "Up to 12 eV, the mean ε₂, smoothed, has peaks of 2.3 at 6.8 eV and 4.7 at 9.8 eV.", "The onsets share the error of HSE06's gap. In our tests on crystals other than halides to which it gave 4 to 6 eV, HSE06 missed 14 measured band gaps by 0.4 eV on average, nearly always too narrow, and 28 edges of absorption by as much, either way.", "The remaining notes are on the crystal's structure and ground state.", "The crystal lies 64 meV per atom above another structure of this formula, a measured one (COD 9014162) in space group Pnma."]}, "run_times": {"this_property": ["HSE06 single point with band energies (10 atoms, 50 k-points, bands at 4 k-points): 12 s on 16 vCPUs (AMD EPYC).", "r²SCAN single point with independent-particle optics, 2 runs (10 atoms, 5×5×5 k-mesh): 9 s (1 k-point for the optics, 29 empty bands) and 3.4 min (42 empty bands) on 4 vCPUs (AMD EPYC).", "Together these used 17 vCPU-minutes."]}}